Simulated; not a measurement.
{"formula": "Tl3VSe4", "space_group": "I-43m", "property": "surface energy and band edges", "of": {"face": "(3 2 1)", "terminations": ["Se, with 2 Tl at 0.38 Å, Se at 0.70 Å, TlVSe (out of TlVSe2) at 1.41 Å and Se at 2.07 Å beneath it as cut", "Se (out of TlVSe2), with TlVSe2 at 2.10 Å beneath it as cut"]}, "method": {"name": "r²SCAN+rVV10 on a slab", "program": "dft"}, "notes": ["The cut isn't flat, but goes round some atoms.", "The cut breaks 10.7 Tl–Se (3.16 Å) bonds per nm², for the two new faces together.", "The slab's two sides differ, so its energy and stress are their means, and any pair of numbers is in the order of the terminations.", "The slab is bare and stoichiometric. A learned potential (PET-OMat) chose its cut.", "The values leave out spin–orbit coupling.", "The remaining notes are on the crystal's structure and ground state.", "The gap in r²SCAN+rVV10 is typically 20 to 30% too narrow, by our tests."], "caution": "Some of these results are doubtful; see the notes after them.", "values": {"mean_surface_energy_J_per_m2": null, "ionisation_energy_eV": null, "electron_affinity_eV": null}, "structure": {"cell": {"a": 7.729}, "sites": [["Tl", "6b", 0, 0.5, 0.5], ["V", "2a", 0, 0, 0], ["Se", "8c", 0.1703, 0.1703, 0.1703]], "relaxed_in": "r²SCAN+rVV10", "starting_structure": "a calculated one from the Materials Project", "slab": {"atoms": 64, "thickness_A": 16.5, "surface_cell": {"a": 6.69, "b": 16.84, "gamma": 97.6}}}, "ground_state": {"method": "r²SCAN+rVV10", "program": "dft", "energy_above_hull_meV_per_atom": 0, "magnetic_order": "none"}, "notes_on_the_results": {"notes": ["As cut, the slab has an electric field inside, from a polar cut or from charge that passes between its sides, and it wasn't relaxed. Another termination of this face needn't have one. Such a field tilts a slab's levels, and makes its energy depend on its thickness. So its figures are unreliable, and none is given as a value."], "on_the_method": {"known_error": "None applies, since it gives no value."}}, "run_times": {"this_property": ["The learned potential PET-OMat, first guess at the structure, which DFT may not use (8 atoms): 7 s on 4 vCPUs (Intel Xeon).", "The learned potential PET-OMat, screening and relaxations of candidate slabs, 4 runs (at most 128 atoms): from 50 s to 3.5 min (both of those: 1 face) on 16 vCPUs (AMD EPYC), summing to 9.1 min.", "r²SCAN+rVV10 relaxation in a fixed cell, 2 runs (24 atoms, 9 k-points, cell with vacuum, 5 steps): 10 to 35 s each on 16 vCPUs.", "r²SCAN+rVV10 single point, 4 runs: from 7 s (8 atoms, 45 k-points) to 88 s (24 atoms, 9 k-points, cell with vacuum) on 4 vCPUs, summing to 2.1 min.", "r²SCAN+rVV10 relaxation in a fixed cell, 2 runs (9 k-points, cell with vacuum): 25 s (32 atoms, 5 steps) and 25 s (40 atoms, 4 steps) on 16 vCPUs (AMD EPYC).", "r²SCAN+rVV10 single point, 10 runs (cell with vacuum): from 16 s (40 atoms, 9 k-points) to 5.0 min (64 atoms, 36 k-points) on 16 vCPUs (AMD EPYC), summing to 23 min.", "r²SCAN+rVV10 single point, 6 runs: from 16 s (8 atoms, 60 k-points) to 3.2 min (8 atoms, 1,152 k-points) on 4 vCPUs, summing to 6.9 min.", "r²SCAN+rVV10 single point with band energies, 2 runs (9 k-points, cell with vacuum): 31 s (40 atoms, bands at 10 k-points) and 44 s (32 atoms, bands at 20 k-points) on 16 vCPUs (AMD EPYC).", "r²SCAN+rVV10 single point with band energies, 2 runs (8 atoms, bands at 1 k-point): 6 s (3×3×3 k-mesh) and 7 s (4×4×4 k-mesh) on 4 vCPUs (AMD EPYC).", "HSE06 single point (8 atoms, 4×4×4 k-mesh): 18 s on 16 vCPUs (Intel Xeon).", "HSE06 single point, 2 runs (24 atoms, 4 k-points, cell with vacuum): 27 to 30 s each on 16 vCPUs (AMD EPYC).", "Together these used 10 vCPU-hours.", "These runs were for 6 cuts of its faces together."]}}